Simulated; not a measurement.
{"formula": "Ti3Cu4Si4", "space_group": "Immm", "property": "magnetic moments under pressure", "method": {"name": "r²SCAN, from cells of slightly less and more volume with the shape and atoms relaxed, at 0 K", "program": "dft", "known_error": "In our tests of r²SCAN on three strongly magnetic metals, the net moment's fall with pressure was within 12% of the measured one in two of them, but three times too small in YFe₂, and in 29 crystals whose d ln m/d ln V was 1 or more, another meta-GGA found no magnetic order in half, and typically differed by a factor of two in the rest."}, "caution": "The crystal's structure or ground state is in some doubt; see the notes after the results.", "structure": {"cell": {"a": 3.765, "b": 6.336, "c": 12.487}, "sites": [["Ti", "2a", 0, 0, 0], ["Ti", "4j", 0.5, 0, 0.3813], ["Cu", "8l", 0, 0.3044, 0.3269], ["Si", "4h", 0, 0.1915, 0.5], ["Si", "4i", 0, 0, 0.2174]], "relaxed_in": "r²SCAN", "starting_structure": "a calculated one from the Alexandria database"}, "values": {"log_moment_slope_with_log_volume": 3.35, "hydrostatic_bulk_modulus_GPa": 154}, "ground_state": {"method": "r²SCAN", "program": "dft", "energy_above_hull_meV_per_atom": 21, "magnetic_order": "ferromagnetic"}, "notes_on_the_results": {"notes": ["With 2% less and more volume (steps of 0.02 in ln V), and the shape and atoms relaxed, in the same magnetic order, the pressure changes by +3.23 and −2.95 GPa, which is a bulk modulus of 154 GPa. Each 1% of volume changes a by 0.32%, b by 0.38% and c by 0.30%.", "The integral of the spin density's size, which is 0.14 μB per atom, changes by −6.87% when squeezed and by +6.54% when stretched, so d ln m/d ln V is 3.35. The net moment changes by −0.080 and +0.074 μB per formula unit.", "The remaining notes are on the crystal's structure and ground state.", "DFT often gives a metal weak moments that the real one lacks, so this one's may not be real."]}, "run_times": {"this_property": ["r²SCAN relaxation in a fixed cell, 6 runs (11 atoms, 648 k-points, spin-polarised): from 17 s (1 step) to 42 s (4 steps) on 16 vCPUs (AMD EPYC), summing to 3.2 min."]}}